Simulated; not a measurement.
{"formula": "ThOSe", "space_group": "P4/nmm", "property": "orbital make-up of the electronic states", "method": {"name": "r²SCAN, with Löwdin's projections of the states", "program": "our DFT code", "known_error": "In our tests on 61 crystals, our DFT code and VASP agreed within 0.05 eV on a centre and 1 point on a share nine times in ten, but another choice of orbitals often changes a share by 10 to 60% of itself, and typically moves a centre by 0.1 eV, or by 0.3 for an early metal's d and 0.7 for a metal's p."}, "notes": ["Our DFT code projects the states on free atoms' orbitals, made orthogonal by Löwdin's method, and our own script averages over energy, so counts and shares are approximate.", "A shell's centre is the mean energy of the middle 80% of its filled states, over all its element's atoms, and its marks are the means around their 10% and 90% points. Its count includes its share of the bonds, so a formally empty shell has one too.", "What a shell has below the lowest energy that is counted, as in the 2s bands of N, O and F, is left out, so its count can be short.", "Energies are from the valence-band top, and states are counted down to −12 eV. A shell may have gaps between its marks, so its centre is a mean and needn't be a level. Weight in a distant band can pull a mark far out, and the centre too.", "The shares of the highest filled and the lowest empty state are means over any states that are degenerate with them. Those within 0.3 eV can differ, since a flatter band nearby can outweigh that state.", "In reality the 5f states of Th are much changed by spin–orbit coupling and by correlation, which are left out, so their figures are only a rough guide.", "The rest of the states lies in shells that aren't named, such as most elements' outer s, or in no orbital, as between the atoms. Most metals' empty p shells aren't projected on, so their neighbours' counts and shares take in part of that weight.", "The d shell of Th is wide enough to take in part of the neighbours' states, so its weight in the filled states can be too high.", "The f shell of Th is empty in the free atom, so its count is mixed in from other states, and its weight in the filled states depends much on the projection.", "r²SCAN puts the empty f levels of Th too low, so their share of the lowest empty states can be too high.", "These states are calculated without spin–orbit coupling, which would split Se 4p, Th 5f and Th 6d.", "The remaining notes are on the crystal's structure and ground state.", "The gap in r²SCAN is typically 20 to 30% too narrow, by our tests.", "With spin–orbit coupling a gap in r²SCAN is usually too narrow, so it needn't be nearer the real one than the gap without."], "values": {"filled_shells": {"Th 6d": {"electrons_per_atom": 1.7, "centre_eV": -3.87, "lower_mark_eV": -6.4, "upper_mark_eV": -1.3}, "Th 5f": {"electrons_per_atom": 0.6, "centre_eV": -2.83, "lower_mark_eV": -5.0, "upper_mark_eV": -1.0}, "O 2p": {"electrons_per_atom": 4.7, "centre_eV": -4.39, "lower_mark_eV": -5.3, "upper_mark_eV": -2.6}, "Se 4p": {"electrons_per_atom": 4.5, "centre_eV": -1.99, "lower_mark_eV": -3.9, "upper_mark_eV": -0.8}}, "shares_within_0.3_eV_of_the_valence_band_top_percent": {"Se 4p": 77, "O 2p": 11, "Th 5f": 5, "Th 6d": 3, "the rest": 4}, "shares_within_0.3_eV_of_the_conduction_band_bottom_percent": {"Th 6d": 52, "Th 5f": 37, "Se 4p": 1, "the rest": 9}, "shares_of_the_highest_filled_state_percent": {"Se 4p": 80, "O 2p": 11, "Th 5f": 4, "Th 6d": 2, "the rest": 3}, "shares_of_the_lowest_empty_state_percent": {"Th 6d": 57, "Th 5f": 33, "the rest": 10}}, "structure": {"origin_choice": 2, "cell": {"a": 4.038, "c": 7.071}, "sites": [["Th", "2c", 0.25, 0.25, 0.1876], ["O", "2a", 0.75, 0.25, 0], ["Se", "2c", 0.25, 0.25, 0.6384]], "relaxed_in": "r²SCAN", "starting_structure": "a measured one from the Crystallography Open Database"}, "ground_state": {"method": "r²SCAN", "program": "our DFT code", "energy_above_hull_meV_per_atom": 0, "magnetic_order": "none"}, "run_times": {"this_property": ["Our DFT code, r²SCAN single point with density of states (6 atoms, 144 k-points, 1,568-point k-mesh for the density of states): 20 s on 4 vCPUs (AMD EPYC)."]}}